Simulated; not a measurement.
{"property": "capture of carriers at a defect's level", "host": "bixbyite In₂O₃", "formula": "In2O3", "space_group": "Ia-3", "defect": "Ag on a site of In", "symbol": "Ag_In", "level": "(+1/0)", "lies_on": "site 1 of In's 2 kinds (6 O at a mean 2.18 Å in the crystal)", "method": "Every value is calculated by DFT, and not measured, in our plane-wave PAW DFT code. Each is under its method's name: the screened hybrid HSE06; DD-r²SCAN, which is r²SCAN with a share of 1/ε∞ = 0.232 of unscreened exact exchange; the middle-range hybrid HISS; or plain r²SCAN, whose gap is too narrow. The cell has 160 sites, on r²SCAN's lattice, with one mean-value k-point and smooth cutoffs centred on 510 eV (HSE06 and HISS) and 540 eV (DD-r²SCAN and r²SCAN). Each charge's start came from a search of many sites, shapes and spins in r²SCAN and HSE06. HSE06 relaxed those starts. To find two states that a downhill path joins, one charge's structure is then given the other charge and relaxed. Each method relaxed both states at those spins, and followed each along the line through the minima, with closed shells kept unpolarised. Lower electronic states were searched for at both minima's structures, and not at the other points. The points take a looser SCF tolerance than the default, which moved a test's energy by under 0.2 meV. Where the carrier leaves its orbital on the defect, the difference of the two curves is extended as a straight line. Levels have Kumagai and Oba's correction (Phys. Rev. B 89, 195205), and count from that method's own band edges. The ions beyond the cell are added, as a second vibration that a point charge displaces, to the relaxation energies, Huang–Rhys factors, light, barriers and cross-sections. Cross-sections follow Alkauskas, Yan and Van de Walle (Phys. Rev. B 90, 075202), on each method's anharmonic curves. All take HSE06's electron–phonon coupling with the bands within 26 meV of the edge, uncorrected for the cell's charge, and a point charge's Sommerfeld factor at HSE06's harmonic mean mass. That analysis is by our own code. There is no spin–orbit coupling, dispersion term, vibrational entropy or narrowing of the gap by vibrations.", "lab_check": {"result": "This kind missed most of the marks that were set before it was compared with measurements. Only its levels passed. The figures are HSE06's, mostly for Si, Ge and GaN, and no gate oxide or silicon nitride was checked.", "levels": "Passed in HSE06 and DD-r²SCAN, and missed in the other two. 55 of 57 were found, and missed by 0.13 eV on average (10% of the gap), and by up to 0.67. DD-r²SCAN's missed by 0.13, HISS's by 0.18 and r²SCAN's by 0.28. Differences within a host missed by 0.14 eV, which is 90% of their mean size, though those over 0.2 eV had the right sign in 93% of pairs. The only three in oxides (Ga₂O₃ and ZnO) were all about 0.4 eV too shallow (34 to 71% of their depth). HSE06's gaps of GaN and AlN are 8% too narrow, and the other hybrids' 5 to 16% too wide. Oxides' gaps may be further off.", "relaxation_energies": "Missed. 20 were too large by 0.17 eV on average (53% of the measured mean), as an offset and not a factor, and the other hybrids' were larger still. In GaN about 0.07 eV of that comes from how the measured ones are defined. Changes within a host were good to 28%, and those over 0.1 eV had the right sign in 96% of pairs. Ten phonon energies were 37% too low, largely as they leave out the ions beyond the cell.", "light": "Missed. All 16 energies were too low, by 0.45 eV on average (17%; DD-r²SCAN's missed by 12% and HISS's by 11%) and by up to 1.3 in ZnO, though changes over 0.2 eV within a host all had the right sign. Ten widths in GaN were within 11% on average, but their order was unreliable.", "cross_sections": "Missed badly. 30 of 44 got a value. The 16 that release under three times their relaxation energy were off by a median factor of 10, and by up to 10⁵. The other 14 were off by a median factor of about 6,000, and by up to 10¹⁰ or more, nearly all too low, as were all 7 at attractive centres.", "barriers": "Missed. The cross-sections' own had a value for only 11, which missed by 0.02 eV on average, or as much as their size. Of the 16 classical barriers on the curves, 8 were under 0.1 eV, and the rest were 0.12 to 2.3 eV. So a high barrier or a small cross-section here doesn't show that the real capture is slow."}, "known_error": "A random sample, of 69 levels of 25 defects, was repeated in HSE06 in a cell about twice as large, at one k-point. In gaps over 2 eV the levels moved by 0.3% of the gap on average, the relaxation energies by 1.5% of their mean and the barriers by 5% of theirs. In narrower gaps those were 1.3%, 7% and 27%, the last mostly in a few cases. Cross-sections typically moved under twofold, but at worst by over 10⁵ (in Ge). By the later, fuller set of those repeats, about one in nine distances between the minima, and one in seven Huang–Rhys factors, moved by 10% or more. Searching 26 crossings in all coordinates changed their barriers by about 20% of their mean, and lowered 5 by over 0.1 eV. In a small cell, VASP's HSE06 repeated 172 sums of the two relaxation energies to 0.3% of their mean in the wider gaps, and to 0.5% in the narrower. In one more it ended in another electronic state, and was 55% higher. A barrier that rests on an extended curve is rough. Searching 47 defects again, with three times the random moves, found a state that was over 0.1 eV lower at 5 of their 154 stable charges (3%), all in oxides.", "definitions": "Q is the mass-weighted distance along the straight line from the higher charge's minimum (x = 0) to the lower's (x = 1). A charge's relaxation energy is its energy at the other's structure above its own minimum. Its phonon energy is from the cell's curvature along Q about that minimum, and its Huang–Rhys factor counts the phonons in its relaxation. A barrier on the curves is the least classical energy at which the two states meet, with the carrier at its band's edge. Tunnelling or a crossing off the line can make a real activation energy far lower, and a repulsive centre's field adds to it. Marcus's is (released − λ)²/4λ, for the mean relaxation energy λ, where the two are within twofold. A capture is inverted if it releases more than the final charge's relaxation energy. Light's energies are vertical ones, between the level and that band's edge. They're given where they lie in the gap and both charges keep the carrier on the defect, and don't show that it glows. A width is at half height, for a Gaussian. It takes one vibration along the line for all those in the cell, and so is narrower than they would give wherever soft and stiff ones both take part. A cross-section is for direct capture by many phonons alone, into one final structure, and is the coefficient over √(3kT/m), with the density-of-states mass. It leaves out capture through excited or hydrogen-like states, other vibrations, Auger capture and light, so a real one can be far larger. The carrier is taken to be in its band, though many oxides trap holes by themselves. A host's atom between the sites, with an empty site beside it, has sometimes just swung aside by about 1 Å, with its bonds whole. A small v is a vacancy.", "notes_with_values_in_HSE06_unless_they_name_another_method": ["In this host HSE06 traps a hole with no defect, about 0.12 eV from its band's edge. So a defect binds one only by as much as its level is deeper than that.", "Some of these results are doubtful; see the notes after them."], "band_gap_eV": {"HSE06": 2.6, "DD-r²SCAN": 3.52, "HISS": 3.55, "r²SCAN": 1.67}, "level_above_valence_band_eV": {"HSE06": 1.08, "DD-r²SCAN": 1.47, "HISS": 1.24, "r²SCAN": 0.74}, "distance_between_the_minima_u½Å": {"HSE06": 2.32, "DD-r²SCAN": 2.35, "HISS": 2.43, "r²SCAN": 2.18}, "longest_move_of_an_atom_Å": {"HSE06": 0.27, "DD-r²SCAN": 0.27, "HISS": 0.29, "r²SCAN": 0.25}, "part_of_each_relaxation_energy_from_ions_beyond_the_cell_eV": 0.22, "states": [{"charge": 1, "net_spin_μB": 1, "structure_in_HSE06": "One Ag lies on a 6-fold site of In, with 6 O at 2.04 to 2.24 Å.", "relaxation_energy_eV": {"HSE06": 0.81, "DD-r²SCAN": 0.85, "HISS": 0.9, "r²SCAN": 0.69}, "phonon_energy_meV": {"HSE06": 34, "DD-r²SCAN": 34, "HISS": 35, "r²SCAN": 32}, "Huang_Rhys_factor": {"HSE06": 21.0, "DD-r²SCAN": 21.0, "HISS": 23.0, "r²SCAN": 18.0}}, {"charge": 0, "net_spin_μB": 0, "structure_in_HSE06": "One Ag lies on a 6-fold site of In, with 6 O at 2.05 to 2.50 Å.", "relaxation_energy_eV": {"HSE06": 0.91, "DD-r²SCAN": 0.96, "HISS": 1.04, "r²SCAN": 0.79}, "phonon_energy_meV": {"HSE06": 30, "DD-r²SCAN": 31, "HISS": 31, "r²SCAN": 29}, "Huang_Rhys_factor": {"HSE06": 26.0, "DD-r²SCAN": 27.0, "HISS": 29.0, "r²SCAN": 22.0}}], "electron_capture": {"reaction": "Ag_In(+1) + e⁻ → Ag_In(0)", "centre": "attractive", "energy_released_eV": {"HSE06": 1.52, "DD-r²SCAN": 2.05, "HISS": 2.31, "r²SCAN": 0.93}, "barrier_rests_on_an_extended_curve_in": "r²SCAN", "barrier_on_the_curves_eV": {"HSE06": 0.09, "DD-r²SCAN": "not found, as too few points count", "r²SCAN": 0.01}, "Marcus's_barrier_eV": {"HSE06": 0.13, "DD-r²SCAN": 0.36, "HISS": 0.46, "r²SCAN": 0.01}, "emitted_light_eV": {"HSE06": 0.61, "DD-r²SCAN": 1.09, "HISS": 1.27, "r²SCAN": 0.14}, "its_width_at_0_K_eV": {"HSE06": 0.48, "DD-r²SCAN": 0.49, "HISS": 0.51}, "absorbed_light_that_frees_the_carrier_eV": {"HSE06": 2.33, "DD-r²SCAN": 2.9, "HISS": 3.21, "r²SCAN": 1.62}, "doubts_on_the_cross_section": "An attractive centre often captures much faster through its hydrogen-like states.", "direct_multiphonon_cross_section_at_300_K_cm²": {"HSE06": 3.2e-16, "HISS": 6.3e-19, "r²SCAN": 3e-15}, "its_range_among_the_hybrids_in_decades": 2.7, "in_HSE06": {"coupling_eV_per_u½Å": 0.0083, "coupling_taken_at": "Ag_In(0)", "Sommerfeld_factor_at_300_K": 7.3, "coefficient_at_300_K_cm³_per_s": 7.9e-09, "cross_section_cm²": {"150 K": 3.1e-16, "450 K": 3.6e-16}, "its_activation_energy_near_300_K_eV": 0.01}}, "hole_capture": {"reaction": "Ag_In(0) + h⁺ → Ag_In(+1)", "centre": "neutral", "energy_released_eV": {"HSE06": 1.08, "DD-r²SCAN": 1.47, "HISS": 1.24, "r²SCAN": 0.74}, "barrier_rests_on_an_extended_curve_in": "HSE06 and r²SCAN", "barrier_on_the_curves_eV": {"HSE06": 0.03, "HISS": 0.04, "r²SCAN": 0.0}, "Marcus's_barrier_eV": {"HSE06": 0.01, "DD-r²SCAN": 0.09, "HISS": 0.02, "r²SCAN": 0.0}, "emitted_light_eV": {"HSE06": 0.27, "DD-r²SCAN": 0.62, "HISS": 0.34, "r²SCAN": 0.05}, "its_width_at_0_K_eV": {"DD-r²SCAN": 0.42}, "absorbed_light_that_frees_the_carrier_eV": {"HSE06": 1.99, "DD-r²SCAN": 2.43, "HISS": 2.28, "r²SCAN": 1.53}, "direct_multiphonon_cross_section_at_300_K_cm²": {"HSE06": 2.4e-15, "DD-r²SCAN": 1.5e-16, "HISS": 1.9e-15, "r²SCAN": 4.2e-15}, "its_range_among_the_hybrids_in_decades": 1.2, "in_HSE06": {"coupling_eV_per_u½Å": 0.01, "coupling_taken_at": "Ag_In(+1)", "Sommerfeld_factor_at_300_K": 1.0, "coefficient_at_300_K_cm³_per_s": 1.3e-08, "cross_section_cm²": {"150 K": 2.9e-15, "450 K": 2.2e-15}, "its_activation_energy_near_300_K_eV": -0.01}}, "agreement_between_methods": {"the_level_lies": {"in the gap's lower half": "HSE06, DD-r²SCAN, HISS and r²SCAN"}, "the_lower_barrier_on_the_curves_is": {"the hole's": "HSE06 and HISS", "neither, within 0.05 eV or both too high": "r²SCAN"}, "the_electron's_capture_is": {"inverted": "HSE06, DD-r²SCAN, HISS and r²SCAN"}, "the_hole's_capture_is": {"inverted": "HSE06, DD-r²SCAN, HISS and r²SCAN"}, "range_of_λ_among_the_hybrids_as_percent_of_its_mean": 12}, "atoms_in_HSE06": {"orbital_that_takes_the_carrier": "By Löwdin's projections at x = 0.5 and one k-point, which can make like atoms differ, it has 25% on O5 (mostly p), 25% on O6 (mostly p) and 23% on Ag1 (mostly d), and 1% on the half of the atoms that is furthest from the defect.", "bonds_and_near_distances_that_change_most_Å_from_+1_to_0": ["O5–Ag1 2.239 → 2.501", "O6–Ag1 2.240 → 2.500", "In1–O5 2.188 → 2.099", "In2–O6 2.188 → 2.099", "In3–O5 2.139 → 2.057", "In4–O6 2.139 → 2.057"], "columns": "atom | place at x = 0, in Å from the defect's middle | move to x = 1, in Å | moments at x = 0 and 1, in μB | Bader charges likewise", "nearest_atoms": ["Ag1 | 0.00 0.00 0.00 | 0.00 0.00 0.00 | 0.29 0.00 | 1.40 1.26", "O1 | -1.26 0.89 -1.33 | 0.03 0.02 -0.02 | 0.03 0.00 | -1.12 -1.16", "O2 | 1.26 -0.89 1.33 | -0.03 -0.02 0.02 | 0.03 0.00 | -1.12 -1.16", "O3 | -0.89 1.30 1.29 | -0.02 -0.01 0.01 | 0.04 0.00 | -1.12 -1.16", "O4 | 0.89 -1.30 -1.29 | 0.02 0.01 -0.01 | 0.04 0.00 | -1.12 -1.16", "O5 | 1.45 1.38 -1.00 | 0.17 0.13 -0.16 | 0.25 0.00 | -1.17 -1.30", "O6 | -1.45 -1.38 1.00 | -0.17 -0.13 0.16 | 0.25 0.00 | -1.17 -1.30", "In1 | 2.20 0.03 -2.55 | 0.01 0.02 -0.01 | 0.00 0.00 | 1.98 1.98", "In2 | -2.20 -0.03 2.55 | -0.01 -0.02 0.01 | 0.00 0.00 | 1.98 1.98", "In3 | 2.55 2.91 0.01 | 0.02 0.01 -0.03 | 0.01 0.00 | 1.97 1.97", "In4 | -2.55 -2.91 -0.01 | -0.02 -0.01 0.03 | 0.01 0.00 | 1.97 1.97", "O7 | 1.35 4.12 -1.41 | 0.00 0.09 0.01 | 0.01 0.00 | -1.31 -1.32"]}, "curves_in_HSE06": {"columns": "x | Q in u½Å | the cell's energy in eV above its own minimum, of Ag_In(+1) | of Ag_In(0). Brackets mark a point that the curve leaves out, as one charge's electrons are changing their state there or before it, and a dash one that wasn't obtained.", "points": ["-1.96 | -4.56 | (3.059) | –", "-0.84 | -1.95 | (0.570) | (2.296)", "-0.46 | -1.06 | 0.170 | 1.583", "0.00 | 0.00 | 0.000 | 0.690", "0.25 | 0.58 | 0.043 | 0.373", "0.50 | 1.16 | 0.163 | 0.159", "0.75 | 1.74 | 0.348 | 0.038", "1.00 | 2.32 | 0.587 | 0.000", "1.47 | 3.42 | (1.138) | 0.123", "2.06 | 4.78 | (1.685) | 0.568", "2.71 | 6.30 | – | 1.364", "3.46 | 8.04 | – | 2.567"]}, "host_crystal": {"primitive_cell_Å": ["5.0785 5.0785 5.0785", "5.0785 -5.0785 -5.0785", "-5.0785 5.0785 -5.0785"], "supercell_matrix": [[-1, 1, 0], [-1, -1, -2], [-1, -2, -1]], "nearest_image_Å": 14.4, "means_over_directions_in_r²SCAN": {"optical_permittivity": 4.31, "static_permittivity": 10.5, "mean_longitudinal_optical_phonon_meV": 70}, "masses_of_one_band_and_valley_in_HSE06": {"electron": {"density_of_states": 0.22, "harmonic_mean": 0.22}, "hole": {"density_of_states": 5.0, "harmonic_mean": 4.4}}}, "notes_on_the_results": {"notes_with_values_in_HSE06_unless_they_name_another_method": ["This Ag_In(0) lies 0.28 eV above the lowest that was found at that charge, which lies on site 2 of In's 2 kinds (6 O at a mean 2.19 Å in the crystal). The level between the two charges' lowest states, which needs a change of site, is at 0.80 eV from the valence band's edge.", "At the other charge's structure Ag_In(0) has a lower electronic state than the one whose values are given: by 0.06 eV in HSE06 (net spin 0 μB), 0.09 eV in DD-r²SCAN (net spin 0 μB) and 0.14 eV in r²SCAN (net spin 2 μB)."]}, "run_times": ["HSE06 relaxation and search for lower electronic states in our DFT code, 4 runs (160 atoms): 22 to 32 s each on one H100.", "HSE06 in our DFT code: both charges' relaxations, the points of both curves, and the searches for lower electronic states (160 atoms): 248 s on one H100.", "HSE06 relaxation of the perfect supercell, and band edges in the primitive cell, in our DFT code (160 atoms): 18 s on one H200.", "HSE06 electron–phonon couplings with the band edges in our DFT code (160 atoms): 242 s on one H100.", "DD-r²SCAN in our DFT code: both charges' relaxations, the points of both curves, and the searches for lower electronic states (160 atoms): 334 s on one H100.", "DD-r²SCAN relaxation of the perfect supercell, and band edges in the primitive cell, in our DFT code (160 atoms): 17 s on one H100.", "HISS in our DFT code: both charges' relaxations, the points of both curves, and the searches for lower electronic states (160 atoms): 324 s on one H100.", "HISS relaxation of the perfect supercell, and band edges in the primitive cell, in our DFT code (160 atoms): 38 s on one H200.", "r²SCAN in our DFT code: both charges' relaxations, the points of both curves, and the searches for lower electronic states (160 atoms): 1,322 s on 32 vCPUs (AMD EPYC 9755).", "r²SCAN relaxation of the perfect supercell, and band edges in the primitive cell, in our DFT code (160 atoms): 28 s on 32 vCPUs (AMD EPYC)."]}